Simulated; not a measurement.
{"material": "amorphous Hf₉₀La₁₀ oxide", "family": "amorphous high-κ oxides", "design": {"base": "Hf", "second": "La", "second_percent": 10, "third": null, "third_percent": 0, "fourth": null, "fourth_percent": 0, "nitrogen": 0}, "nominal_atomic_percent": {"Hf": 30.51, "La": 3.39, "O": 66.1}, "method": "One cell of this glass, which learned potentials quenched from the melt and DFT then relaxed. One cell's values scatter about the glass's. Springs kept the hot anions from pairing. So fast a quench leaves more disorder than a real glass has, and the composition may really crystallise or unmix. VASP then calculated the cells in r²SCAN+rVV10 at one k-point, without spin. A learned potential proposes how the ions follow a strain or a field, and directions in which it slides are pinned. That can leave one cell's modulus a fifth too high. The moduli are Voigt's averages, an upper bound. Neighbours are counted within 1.32 times the cation's usual distance to its three nearest anions, and their means are over the cations. The mean bond length averages each kind of bond's median. The formation energy is from the elements' crystals and molecules, with no correction. The electrons' responses are plain r²SCAN's. The spectrum is of independent electrons on a finer mesh, with the empty bands raised by HSE06's shift. Tauc's line is fitted where α is 30,000 to 200,000 per cm, and no gap is given where it ends well below the cells' lowest transitions. The index is at 633 nm, from ε∞ in a finite field, with that spectrum's dispersion.", "check_against_measurements": {"summary": "Against measurements on dense films and bulk glasses of oxides and oxynitrides, this method's mean error, and its root-mean-square error in a change, were: density 1% low and 5% (45 cases); Young's modulus 18% low and 21% (29 cases); index 1% high and 3% (34 cases); dielectric constant κ 3% low and 37% (76 cases); Tauc gap 13% low and 23% (31 cases, and 1 with no value). Over amorphous materials of all sorts, they were 1% high and 2% for 50 bond lengths, and 1% high and 13% for 53 coordination numbers. No formation energy or thermal conductivity was compared.", "properties": {"density": {"bar": "met", "least_change_taken_as_resolved": "12%"}, "Young's modulus": {"bar": "missed, with an error in a change of 21% (23% among films), against a bar of 11% and 64% for predicting no change", "least_change_taken_as_resolved": "26%"}, "refractive index": {"bar": "missed, with an error in a change of 4.1% among films, against a bar of 3.5% and 19% for predicting no change", "least_change_taken_as_resolved": "7%"}, "dielectric constant κ": {"bar": "missed, with an error in a change of 37% (45% among films), against a bar of 15% and 90% for predicting no change", "least_change_taken_as_resolved": "57%"}, "Tauc gap": {"bar": "missed, with an error in a change of 23%, against a bar of 9% and 39% for predicting no change", "least_change_taken_as_resolved": "26%"}, "mean bond length": {"bar": "missed, with an error in a change of 2.7% among films, against a bar of 2% and 22% for predicting no change", "least_change_taken_as_resolved": "4%"}, "mean coordination number": {"bar": "missed, with an error in a change of 13% (15% among films), against a bar of 10% and 69% for predicting no change", "least_change_taken_as_resolved": "17%"}}}, "atoms_in_the_cell": {"Hf": 30, "La": 4, "O": 66}, "density_g_per_cm3": 8.94, "youngs_modulus_gpa": 134.665, "mean_coordination": 6.324, "mean_bond_length_angstrom": 2.148, "formation_energy_ev_per_atom": -3.725, "static_dielectric_constant": 19.818, "refractive_index": 2.08, "tauc_gap_ev": 5.443, "bulk_modulus_gpa": 140.051, "shear_modulus_gpa": 50.258, "electronic_dielectric_constant": 4.201, "hse06_gap_between_levels_at_gamma_ev": 5.47, "failures": [], "structure_from_the_learned_potential": {"cubic_cell_side_angstrom": 10.92, "positions_angstrom": {"Hf": [[5.263, 5.34, 6.114], [5.074, 4.706, 2.626], [3.311, 2.92, 8.286], [2.055, 3.586, 3.926], [8.589, 3.181, 3.493], [8.124, 6.821, 0.459], [6.785, 3.44, 10.172], [10.403, 5.579, 4.958], [5.23, 0.547, 8.031], [6.874, 10.165, 10.209], [6.174, 1.007, 2.016], [10.909, 2.657, 6.166], [7.654, 2.167, 7.232], [5.33, 2.127, 4.954], [2.683, 2.17, 0.964], [0.45, 7.164, 9.63], [9.918, 9.276, 1.574], [0.094, 4.739, 1.395], [8.49, 0.146, 4.596], [7.488, 8.374, 6.933], [2.6, 0.391, 6.21], [5.047, 9.815, 4.749], [0.69, 0.14, 3.408], [8.541, 5.61, 8.134], [2.121, 6.095, 6.863], [7.603, 6.969, 3.836], [1.214, 0.101, 9.365], [5.318, 8.108, 1.436], [10.578, 3.198, 9.35], [9.232, 1.442, 0.699]], "La": [[3.746, 8.687, 8.886], [2.271, 7.619, 3.302], [3.361, 5.508, 10.884], [10.797, 8.958, 6.138]], "O": [[10.454, 3.502, 4.405], [4.045, 7.841, 10.913], [3.731, 6.856, 6.015], [5.902, 5.778, 4.257], [10.46, 0.889, 4.954], [4.164, 9.952, 6.656], [4.043, 6.424, 2.15], [9.637, 2.19, 7.656], [0.901, 9.088, 2.301], [1.317, 4.549, 5.765], [8.647, 10.386, 0.327], [7.536, 3.831, 8.268], [8.832, 3.096, 10.397], [8.595, 9.955, 6.268], [8.277, 1.216, 2.659], [1.776, 9.952, 4.783], [5.599, 4.251, 0.698], [1.603, 1.931, 2.771], [1.773, 2.044, 5.36], [4.047, 3.838, 4.451], [0.828, 3.391, 0.087], [6.191, 3.524, 6.143], [4.926, 10.546, 9.805], [8.595, 5.182, 3.856], [9.778, 9.857, 3.652], [6.576, 6.512, 1.928], [1.223, 2.947, 8.008], [10.289, 5.305, 9.285], [4.083, 1.897, 6.653], [3.704, 4.672, 7.407], [7.032, 1.612, 0.315], [8.861, 7.613, 8.155], [10.562, 1.188, 9.956], [6.765, 6.343, 7.02], [5.367, 2.486, 8.852], [6.75, 8.213, 10.731], [3.272, 3.251, 10.225], [7.484, 5.529, 9.98], [2.992, 0.717, 8.388], [6.608, 8.447, 5.008], [2.486, 6.547, 8.93], [5.991, 10.089, 1.282], [9.711, 4.728, 6.656], [0.575, 7.247, 7.585], [3.044, 4.05, 2.082], [0.926, 10.761, 7.286], [7.264, 0.753, 8.693], [9.101, 7.242, 5.247], [6.309, 9.286, 8.183], [9.3, 5.528, 1.314], [9.87, 7.907, 10.906], [0.986, 7.03, 5.145], [0.893, 5.244, 3.193], [1.314, 9.052, 9.604], [1.166, 6.233, 0.424], [6.327, 0.808, 6.281], [6.423, 0.165, 3.925], [10.663, 0.311, 1.619], [4.384, 1.671, 1.803], [8.304, 2.126, 5.237], [8.458, 8.049, 2.321], [6.386, 3.012, 3.253], [9.825, 3.046, 1.94], [3.98, 0.61, 4.514], [4.395, 8.842, 3.185], [2.234, 0.52, 0.064]]}}, "structure_relaxed_by_dft": {"cubic_cell_side_angstrom": 10.897, "positions_angstrom": {"Hf": [[5.25, 5.315, 6.089], [5.069, 4.684, 2.615], [3.308, 2.917, 8.262], [2.037, 3.577, 3.915], [8.582, 3.174, 3.49], [8.099, 6.816, 0.457], [6.78, 3.434, 10.142], [10.381, 5.563, 4.952], [5.208, 0.54, 8.012], [6.849, 10.151, 10.197], [6.163, 1.01, 2.017], [10.877, 2.641, 6.157], [7.636, 2.15, 7.218], [5.314, 2.122, 4.938], [2.675, 2.176, 0.959], [0.438, 7.154, 9.605], [9.896, 9.256, 1.573], [0.078, 4.728, 1.385], [8.47, 0.141, 4.572], [7.488, 8.348, 6.915], [2.584, 0.395, 6.2], [5.031, 9.788, 4.75], [0.699, 0.14, 3.392], [8.52, 5.601, 8.109], [2.122, 6.084, 6.831], [7.586, 6.947, 3.831], [1.222, 0.102, 9.358], [5.292, 8.094, 1.436], [10.552, 3.197, 9.317], [9.212, 1.437, 0.693]], "La": [[3.767, 8.613, 8.832], [2.26, 7.607, 3.276], [3.32, 5.496, 10.878], [10.77, 8.952, 6.12]], "O": [[10.447, 3.486, 4.389], [4.026, 7.819, 10.884], [3.74, 6.87, 6.006], [5.898, 5.756, 4.241], [10.43, 0.886, 4.924], [4.146, 9.935, 6.657], [4.04, 6.408, 2.147], [9.617, 2.164, 7.652], [0.909, 9.087, 2.278], [1.322, 4.534, 5.746], [8.622, 10.356, 0.332], [7.55, 3.817, 8.253], [8.819, 3.104, 10.389], [8.575, 9.938, 6.256], [8.263, 1.204, 2.657], [1.776, 9.924, 4.776], [5.598, 4.253, 0.687], [1.592, 1.938, 2.755], [1.769, 2.033, 5.338], [4.042, 3.834, 4.449], [0.849, 3.39, 0.074], [6.182, 3.511, 6.138], [4.896, 10.505, 9.776], [8.584, 5.169, 3.855], [9.77, 9.821, 3.656], [6.565, 6.507, 1.929], [1.226, 2.96, 7.989], [10.268, 5.294, 9.269], [4.072, 1.891, 6.633], [3.703, 4.671, 7.381], [7.017, 1.604, 0.311], [8.859, 7.607, 8.15], [10.549, 1.192, 9.948], [6.752, 6.319, 7.0], [5.371, 2.489, 8.81], [6.719, 8.195, 10.717], [3.286, 3.236, 10.201], [7.471, 5.526, 9.942], [2.98, 0.746, 8.378], [6.6, 8.431, 4.99], [2.469, 6.518, 8.901], [5.966, 10.075, 1.279], [9.71, 4.683, 6.649], [0.572, 7.223, 7.554], [3.026, 4.053, 2.078], [0.91, 10.763, 7.276], [7.245, 0.746, 8.687], [9.066, 7.213, 5.274], [6.303, 9.255, 8.168], [9.259, 5.513, 1.319], [9.844, 7.894, 10.88], [0.988, 7.012, 5.124], [0.87, 5.234, 3.185], [1.31, 9.03, 9.56], [1.142, 6.238, 0.44], [6.308, 0.797, 6.264], [6.401, 0.159, 3.916], [10.631, 0.317, 1.625], [4.374, 1.703, 1.838], [8.294, 2.118, 5.234], [8.449, 8.025, 2.323], [6.391, 3.012, 3.247], [9.801, 3.039, 1.928], [3.965, 0.601, 4.51], [4.37, 8.83, 3.179], [2.23, 0.51, 0.092]]}}, "run_times": ["melt and quench on the learned potential PET-MAD-S 1.6, 3 runs (100 atoms): 3,372 to 4,160 s each on 4 vCPUs (Intel Xeon).", "r²SCAN+rVV10 relaxation in VASP, 6 runs (98 to 103 atoms): 392 to 851 s each on 16 vCPUs (AMD EPYC, Intel Xeon).", "r²SCAN response to a field in VASP, 4 runs (98 to 100 atoms): 1,758 to 3,308 s each on 16 vCPUs (AMD EPYC).", "r²SCAN+rVV10 force constants in VASP, 4 runs (98 to 100 atoms): 791 to 1,773 s each on 16 vCPUs (AMD EPYC, Intel Xeon).", "r²SCAN+rVV10 elastic constants in VASP, 6 runs (98 to 103 atoms): 1,070 to 2,668 s each on 16 vCPUs (AMD EPYC, Intel Xeon).", "HSE06 levels in VASP, 4 runs (98 to 100 atoms): 234 to 376 s each on 16 vCPUs (AMD EPYC, Intel Xeon).", "r²SCAN optical spectrum in VASP, 4 runs (98 to 100 atoms): 678 to 1,251 s each on 16 vCPUs (AMD EPYC, Intel Xeon).", "melt and quench on the learned potential PET-MAD-S 1.6 (with VASP's single points, to correct its pressure), 3 runs (98 to 103 atoms): 6,400 to 6,987 s each on 4 vCPUs (AMD EPYC)."]}